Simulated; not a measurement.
{"formula": "YScIrZn", "space_group": "F-43m", "property": "optical response and colour of a metal", "method": {"name": "r²SCAN", "program": "dft", "known_error": "In our tests on 21 metals, its reflectance near 633 nm missed the measured one by 4 percentage points in the median, but by 19 to 28 in copper, TiN and AuAl₂, and in an earlier test by 38 in VN."}, "notes": ["The spectrum is that of independent particles, without local fields or spin–orbit coupling. The free electrons' damping isn't calculated, but taken as 0.1 eV. The transitions between bands are smeared by 0.1 eV, and their lifetimes, which would smooth peaks and dips, are left out.", "A reflectance is a flat surface's at normal incidence, and the colour is that of its mirror reflection in daylight. They and ε are means over polarisations. The film is free-standing and has that mean ε, and the sunlight is AM1.5G. The sphere is far smaller than the wavelength, and a value for a range is a mean over photon energy. The dip is the lowest clear local minimum from 390 to 750 nm, and its place is only rough.", "The lowest plasmon is taken as the first energy at which ε₁ rises through zero with an ε₂ under 2, or under 5 if that zero is sharp. The strongest peak of energy loss can lie far higher. Over 8 eV ε₁ often grazes zero, so the plasmon can be many eV wide, and another zero could have counted. Its energy hasn't been tested against measurement."], "values": {"unscreened_plasma_energy_of_free_electrons_eV": 5.01, "lowest_plasmon_eV": 13.63, "interband_onset_eV": null, "reflectance_percent": {"450 nm": 37, "550 nm": 32, "633 nm": 38, "650 nm": 39}, "permittivity_at_633_nm": {"ε1": 0.46, "ε2": 8.3}, "dip_in_reflectance": {"wavelength_nm": 540, "reflectance_percent": 32}, "interband_ε2": {"0.5 eV": 45, "0.75 eV": 43, "1 eV": 30, "1.25 eV": 18, "1.5 eV": 8.9, "2 eV": 8.2, "3 eV": 10, "5 eV": 14}, "colour_CIELAB": {"L*": 66, "a*": 5, "b*": -3, "C*": 6}, "sunlight_absorbed_by_an_opaque_piece_percent": 45, "daylight_through_a_10_nm_film_percent": 46, "absorption_of_a_small_sphere_in_water_um2_per_um3": {"400 to 700 nm": 19, "700 to 1350 nm": 9.2}, "mean_interband_ε2_from_800_to_2500_nm": 29}, "structure": {"cell": {"a": 6.745}, "sites": [["Y", "4a", 0, 0, 0], ["Sc", "4b", 0.5, 0.5, 0.5], ["Ir", "4c", 0.25, 0.25, 0.25], ["Zn", "4d", 0.75, 0.75, 0.75]], "relaxed_in": "r²SCAN", "starting_structure": "a calculated one from the Alexandria database"}, "ground_state": {"method": "r²SCAN", "program": "dft", "energy_above_hull_meV_per_atom": 85, "magnetic_order": "none"}, "notes_on_the_results": {"notes": ["The mean ε₁ first rises through zero at 1.92 eV, but with an ε₂ of 8.2 that is too damped to count as a plasmon. The lowest zero that is sharp, or has little loss, is the plasmon at 13.63 eV.", "Up to 8 eV, the mean ε₂ of the transitions between bands has local peaks of 54 at 0.6 eV and 16 at 4.5 eV. It is already over 1 at 0.3 eV, the lowest energy that is looked at, so no onset is given. A clear window, in which it stays under 1 just above the plasmon, is looked for only where the plasmon lies under 5 eV.", "Between 0.5 and 5 eV, a small sphere of it in water absorbs with its most prominent peak at 1.73 eV, where its cross-section for each volume is 23 μm² per μm³ and ε is −3.1 + 7.9i. By 5 eV that cross-section has risen further, to 39. The sphere's plasmon needs ε₁ near −3.5 and a small ε₂."]}, "run_times": {"this_property": ["r²SCAN single point with independent-particle optics (4 atoms, 9×9×9 k-mesh, 64 bands, k·p interpolation between the k-points): 32 s on 4 vCPUs (AMD EPYC)."]}}